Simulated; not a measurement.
{"stack_from_the_bottom_up": "Mo(110) | Al8Mo3(010)", "subject": "The electrical resistance and the adhesion of a clean, sharp join of two conductors, as at the floor of a via in a chip's wiring.", "series": ["Sharp joins with Mo(110) (what changes is the other conductor, and with it the match of the lattices)", "Sharp joins with Al8Mo3(010) (what changes is the other conductor, and with it the match of the lattices)"], "method": {"structure": "Plane-wave PAW r²SCAN in our DFT code, at 0 K, with a smooth cutoff centred on 450 eV and no spin–orbit coupling. The slab has 284 atoms and 182 Å², with vacuum beyond it and a dipole correction. Its crystals share one plane lattice, at which each bulk was relaxed along the normal. Each lead's outer planes keep that bulk's spacing, and the upper ones move as one block. The rest was relaxed with 6 k-points in the plane and 0.2 eV of Gaussian smearing, with spin. The candidate forms were ranked without spin, and only the lowest few were tried with it.", "search": "The learned potentials PET-MAD-XS and PET-MAD proposed forms, in 360 relaxations and short anneals. Those varied each crystal's translation and twin, and the number of each lead's atoms at its face (by whole formula units), which come from or go to its bulk. 2 of 2 independent searches ended within 0.01 J/m² of PET-MAD's lowest. r²SCAN relaxed 5 forms, and the lowest that kept both leads' crystals whole is given, whose start PET-MAD had put 0.02 J/m² over its own. The faces, their terminations and orientation, and the repeat were chosen, and not searched. The interfaces were kept sharp, so mixing and reaction weren't tried.", "resistance": "Landauer transmission at zero bias between two semi-infinite perfect crystals, from plane-wave PAW DFT in our DFT code, in r²SCAN, PBEsol and LAK (the meta-GGA of Lebeda, Aschebrock and Kümmel), all on one structure. The junction's potential comes from a slab of 524 atoms, with about 15 Å or more of each crystal, k-points that span 57 Å or more, Fermi–Dirac occupations at 300 K and no search for lower electronic states. Each crystal's potential comes from a bulk run of its own. The plane waves fade out smoothly around 450 eV in r²SCAN, 300 eV in PBEsol and 570 eV in LAK. The conductance per area, G, is averaged over the electrons' energies at 300 K, with the atoms at rest, and is summed over 370 inequivalent k-points in r²SCAN, which the program refined. With G₁ and G₂ the perfect crystals' ballistic conductances, the specific resistance is 1/G − (1/G₁ + 1/G₂)/2, a formula that takes the arriving electrons' directions to be randomised. 1 fΩ m² is 10⁻¹⁵ Ω m².", "adhesion": "The work of adhesion parts two materials. A bare lead is left with a perfect, pure face, for which any atoms come from or go to its bulk. Each half keeps the stack's plane lattice, and was shaken and relaxed by r²SCAN, with no search for reconstructions. The energies are single points with 10 k-points and 0.15 eV of smearing, extrapolated to none, each with a search for lower electronic states, which tries other magnetic orders in r²SCAN only. PBEsol and RPBE use r²SCAN's structures, scaled evenly to their own mean volume of the two leads."}, "checks_and_errors": {"resistance": "This method missed its lab check. On sharp joins of 27 pairs of elemental metals, the main method differed from the resistances measured in cold, mostly sputtered multilayers by a factor of 1.8 on average, with 16 too high, and several off by over threefold. A magnet counted by a quarter of the sum of its two spins' resistances. Without the 4 pairs that mix most in those samples the mean factor was 1.6. Where two pairs' measurements differ by over 75%, it ordered them rightly 83% of the time. Through a layer of h-BN it was many orders of magnitude under the one measurement, whose transferred sheet may not have been in clean contact. We found no usable measurement for a conducting liner, a residue or a compound's join. As a second code, SIESTA with TBtrans repeated 88 of our smaller junctions in PBEsol, on the same structures and by the same formula. Of those, 53 had a liner or residue, and 81 were drawn at random. It gave no result on 2 more. It hadn't finished 2 more. Our DFT code's whole resistance differed from SIESTA's by a median 1.9%, and by at most 17%.", "adhesion": "Works of adhesion missed our lab check, on 12 similar pairs, nearly all with Cu. Clean cells at 0 K differed from the measurements, most of which were made hot, by 99% of their size on average (10 too high).", "our_tests_of_these_stacks": "In 12 stacks, longer leads with refined k-points moved the resistance by under 4%, but by 9% through graphene. In eight, denser k-points moved the work by under 1%. Relaxing 4 Å more of each lead moved the work by up to 3%, and the resistance by up to 4% in six joins and by 5, 9 and 21% through three crystalline films. In 12 joins drawn at random, a search of twice the effort from another seed found a form over 0.01 J/m² lower once, by 0.02 J/m². Another orientation can change both values far more. ", "limits": "A real join is often rough, mixed or contaminated. A small repeat has no widely spaced misfit dislocations, and fixes the crystals' orientation and strain."}, "layers_in_r²SCAN": {"lower Mo": {"crystal": "bcc", "surface_cells": 26, "principal_strains_in_the_plane_percent": [1.0, -1.5], "strain_along_the_normal_percent": 0.2}, "upper Al8Mo3": {"crystal": "space group C2/m", "axes_of_its_indices_A": [9.2, 3.6, 10.0], "surface_cells": 2, "principal_strains_in_the_plane_percent": [1.5, -1.0], "strain_along_the_normal_percent": -0.3, "least_angle_between_its_closest_rows_and_those_of_the_crystal_below_deg": 16}, "atoms_added_to_the_lower_and_the_upper_lead's_perfect_face": [0, 0]}, "resistance": {"by_method": {"r²SCAN": {"specific_resistance_fOhm_m2": 58.1, "conductance_per_fOhm_m2": 0.01214, "perfect_crystal's_ballistic_conductance_per_fOhm_m2": {"lower Mo": 1.16, "upper Al8Mo3": 0.021}, "percent_of_channels_reflected": {"lower Mo": 99.0, "upper Al8Mo3": 42.1}, "percent_that_must_reflect_for_want_of_a_channel_at_the_same_wavevector_of_this_cell": {"lower Mo": 98.0, "upper Al8Mo3": 0.0}, "program's_estimate_of_the_k_sum's_error_in_the_conductance_percent": 0.9}, "PBEsol": {"specific_resistance_fOhm_m2": 47.7, "conductance_per_fOhm_m2": 0.0146, "perfect_crystal's_ballistic_conductance_per_fOhm_m2": {"lower Mo": 1.2, "upper Al8Mo3": 0.0245}, "percent_of_channels_reflected": {"lower Mo": 98.8, "upper Al8Mo3": 40.3}, "percent_that_must_reflect_for_want_of_a_channel_at_the_same_wavevector_of_this_cell": {"lower Mo": 98.0, "upper Al8Mo3": 5.0}, "change_in_the_resistance_on_every_other_k_point_percent": 5.8}, "LAK": {"specific_resistance_fOhm_m2": 75.0, "conductance_per_fOhm_m2": 0.009632, "perfect_crystal's_ballistic_conductance_per_fOhm_m2": {"lower Mo": 1.12, "upper Al8Mo3": 0.0176}, "percent_of_channels_reflected": {"lower Mo": 99.1, "upper Al8Mo3": 45.4}, "percent_that_must_reflect_for_want_of_a_channel_at_the_same_wavevector_of_this_cell": {"lower Mo": 98.0, "upper Al8Mo3": 0.0}, "change_in_the_resistance_on_every_other_k_point_percent": 7.1}}, "range_across_methods_as_percent_of_their_mean": 45.4, "what_it_adds_to_a_via_of_10_by_10_nm_in_r²SCAN_ohm": 581, "specific_resistance_if_the_join_scattered_every_electron_at_random_from_r²SCAN's_leads_fOhm_m2": 24.3}, "adhesion": {"lower Mo | upper Al8Mo3": {"work_of_adhesion_J_m2": {"r²SCAN": 3.81, "PBEsol": 4.0, "RPBE": 3.31}, "work_functions_of_the_parted_faces_in_r²SCAN_eV": {"lower half": 4.54, "upper half": 4.43}}}, "with_copper_for_comparison": {"Cu(111) | Mo(110)": {"specific_resistance_fOhm_m2": {"r²SCAN": 1.46, "PBEsol": 1.39, "LAK": 1.53}, "work_of_adhesion_J_m2": {"r²SCAN": 3.58, "PBEsol": 3.82, "RPBE": 2.85}}, "Cu(111) | Al8Mo3(010)": {"specific_resistance_fOhm_m2": {"r²SCAN": 28.4, "PBEsol": 25.4, "LAK": 31.8}, "work_of_adhesion_J_m2": {"r²SCAN": 2.99, "PBEsol": 3.17, "RPBE": 2.39}}}, "bonds_and_charges_in_r²SCAN": {"lower Mo | upper Al8Mo3": {"spacing_of_the_two_first_layers_A": 2.28, "their_ranges_of_heights_A": [0.34, 0.33], "pairs_of_the_two_materials": {"Mo-Al": {"shortest_A": 2.53, "within_3.19_A": {"per_nm2": 23.7, "mean_A": 2.82}}, "Mo-Mo": {"shortest_A": 2.52, "within_3.48_A": {"per_nm2": 11.0, "mean_A": 2.91}}}, "atoms_at_the_interface": {"lower Mo": {"Mo": {"atoms": 26, "mean_hirshfeld_moment_muB": 0.0}}, "upper Al8Mo3": {"Al": {"atoms": 16, "mean_hirshfeld_moment_muB": 0.0}, "Mo": {"atoms": 6, "mean_hirshfeld_moment_muB": 0.0}}}}, "the leads' deeper relaxed planes": {"lower Mo": {"Mo": {"atoms": 52, "mean_hirshfeld_moment_muB": 0.0}}, "upper Al8Mo3": {"Al": {"atoms": 48, "mean_hirshfeld_moment_muB": 0.0}, "Mo": {"atoms": 18, "mean_hirshfeld_moment_muB": 0.0}}}}, "notes": ["In r²SCAN, PBEsol and LAK: a crystal has few channels. ", "r²SCAN found moments of up to 1.1 μB in the stack and 1.1 μB in the upper half, counting the slab's far faces. The other methods' single points lost them, so those moments may be an artefact of r²SCAN."], "structure": {"about": "The relaxed slab. Its first 52 atoms and its next 66 are perfect crystal, which the lower and the upper lead continue.", "cell_A": [[10.1796, 0.0, 0.0], [-3.5366, 17.8432, 0.0], [0.0, 0.0, 36.0]], "atoms_A": [["Mo", 1.195, 13.726, 8.732], ["Mo", 3.799, 14.412, 8.732], ["Mo", 6.404, 15.098, 8.732], ["Mo", -1.171, 15.784, 8.732], ["Mo", 1.434, 16.471, 8.732], ["Mo", 4.038, 17.157, 8.732], ["Mo", 0.0, 0.0, 8.732], ["Mo", 2.605, 0.686, 8.732], ["Mo", 5.209, 1.373, 8.732], ["Mo", 7.814, 2.059, 8.732], ["Mo", 0.239, 2.745, 8.732], ["Mo", 2.844, 3.431, 8.732], ["Mo", 5.448, 4.118, 8.732], ["Mo", 8.053, 4.804, 8.732], ["Mo", 0.478, 5.49, 8.732], ["Mo", 3.083, 6.176, 8.732], ["Mo", 5.687, 6.863, 8.732], ["Mo", 8.292, 7.549, 8.732], ["Mo", 0.717, 8.235, 8.732], ["Mo", 3.321, 8.922, 8.732], ["Mo", 5.926, 9.608, 8.732], ["Mo", -1.649, 10.294, 8.732], ["Mo", 0.956, 10.98, 8.732], ["Mo", 3.56, 11.667, 8.732], ["Mo", 6.165, 12.353, 8.732], ["Mo", -1.41, 13.039, 8.732], ["Mo", 2.378, 12.696, 6.5], ["Mo", 4.982, 13.382, 6.5], ["Mo", -2.593, 14.069, 6.5], ["Mo", 0.012, 14.755, 6.5], ["Mo", 2.617, 15.441, 6.5], ["Mo", 5.221, 16.128, 6.5], ["Mo", -2.354, 16.814, 6.5], ["Mo", 0.251, 17.5, 6.5], ["Mo", 6.392, 0.343, 6.5], ["Mo", 8.997, 1.029, 6.5], ["Mo", 1.422, 1.716, 6.5], ["Mo", 4.026, 2.402, 6.5], ["Mo", 6.631, 3.088, 6.5], ["Mo", 9.236, 3.775, 6.5], ["Mo", 1.661, 4.461, 6.5], ["Mo", 4.265, 5.147, 6.5], ["Mo", 6.87, 5.833, 6.5], ["Mo", -0.705, 6.52, 6.5], ["Mo", 1.9, 7.206, 6.5], ["Mo", 4.504, 7.892, 6.5], ["Mo", 7.109, 8.578, 6.5], ["Mo", -0.466, 9.265, 6.5], ["Mo", 2.139, 9.951, 6.5], ["Mo", 4.743, 10.637, 6.5], ["Mo", 7.348, 11.324, 6.5], ["Mo", -0.227, 12.01, 6.5], ["Al", -1.452, 16.375, 24.989], ["Al", 0.316, 7.453, 24.989], ["Al", 1.341, 11.511, 24.989], ["Al", 3.109, 2.589, 24.989], ["Al", 2.726, 9.131, 24.989], ["Al", 4.495, 0.209, 24.989], ["Al", 0.699, 0.911, 24.989], ["Al", -1.069, 9.833, 24.989], ["Al", 2.444, 15.61, 24.989], ["Al", 4.212, 6.688, 24.989], ["Al", 7.624, 12.276, 24.989], ["Al", 9.392, 3.354, 24.989], ["Al", 4.811, 17.227, 24.989], ["Al", 6.579, 8.305, 24.989], ["Al", 5.258, 10.658, 24.989], ["Al", 7.026, 1.737, 24.989], ["Mo", -0.056, 13.943, 24.989], ["Mo", 1.713, 5.021, 24.989], ["Mo", 6.491, 14.786, 24.989], ["Mo", 8.259, 5.864, 24.989], ["Mo", 3.577, 13.099, 24.989], ["Mo", 5.345, 4.178, 24.989], ["Al", -0.568, 11.914, 26.799], ["Al", 1.2, 2.992, 26.799], ["Al", 2.225, 7.05, 26.799], ["Al", 0.457, 15.971, 26.799], ["Al", 3.61, 4.67, 26.799], ["Al", 1.842, 13.591, 26.799], ["Al", -1.954, 14.294, 26.799], ["Al", -0.185, 5.372, 26.799], ["Al", 3.328, 11.149, 26.799], ["Al", 5.096, 2.227, 26.799], ["Al", 8.508, 7.815, 26.799], ["Al", 6.74, 16.736, 26.799], ["Al", 5.695, 12.766, 26.799], ["Al", 7.463, 3.845, 26.799], ["Al", 6.142, 6.198, 26.799], ["Al", 4.373, 15.119, 26.799], ["Mo", 0.828, 9.482, 26.799], ["Mo", 2.597, 0.56, 26.799], ["Mo", 7.375, 10.325, 26.799], ["Mo", 9.143, 1.404, 26.799], ["Mo", 4.461, 8.639, 26.799], ["Mo", 2.693, 17.56, 26.799], ["Al", 0.316, 7.453, 28.61], ["Al", -1.452, 16.375, 28.61], ["Al", 3.109, 2.589, 28.61], ["Al", 1.341, 11.511, 28.61], ["Al", 4.495, 0.209, 28.61], ["Al", 2.726, 9.131, 28.61], ["Al", -1.069, 9.833, 28.61], ["Al", 0.699, 0.911, 28.61], ["Al", 4.212, 6.688, 28.61], ["Al", 2.444, 15.61, 28.61], ["Al", 9.392, 3.354, 28.61], ["Al", 7.624, 12.276, 28.61], ["Al", 6.579, 8.305, 28.61], ["Al", 4.811, 17.227, 28.61], ["Al", 7.026, 1.737, 28.61], ["Al", 5.258, 10.658, 28.61], ["Mo", 1.713, 5.021, 28.61], ["Mo", -0.056, 13.943, 28.61], ["Mo", 8.259, 5.864, 28.61], ["Mo", 6.491, 14.786, 28.61], ["Mo", 5.345, 4.178, 28.61], ["Mo", 3.577, 13.099, 28.61], ["Mo", -2.448, 16.833, 15.342], ["Mo", 0.22, 17.498, 15.301], ["Mo", 6.426, 0.241, 15.581], ["Mo", 8.978, 1.101, 15.633], ["Mo", 1.427, 1.73, 15.315], ["Mo", 4.123, 2.352, 15.353], ["Mo", 6.653, 3.152, 15.526], ["Mo", 9.215, 3.883, 15.345], ["Mo", 1.722, 4.376, 15.344], ["Mo", 4.242, 5.139, 15.468], ["Mo", 6.805, 5.925, 15.495], ["Mo", -0.696, 6.494, 15.422], ["Mo", 1.963, 7.164, 15.449], ["Mo", 4.488, 7.998, 15.459], ["Mo", 7.148, 8.571, 15.319], ["Mo", -0.384, 9.198, 15.315], ["Mo", 2.083, 10.011, 15.288], ["Mo", 4.664, 10.723, 15.362], ["Mo", 7.344, 11.238, 15.374], ["Mo", -0.293, 12.015, 15.449], ["Mo", 2.328, 12.732, 15.424], ["Mo", 5.05, 13.332, 15.475], ["Mo", -2.538, 14.049, 15.491], ["Mo", -0.021, 14.847, 15.371], ["Mo", 2.647, 15.34, 15.315], ["Mo", 5.23, 16.059, 15.477], ["Mo", -1.206, 15.772, 13.161], ["Mo", 1.424, 16.496, 13.199], ["Mo", 4.038, 17.177, 13.259], ["Mo", 10.131, 0.0, 13.21], ["Mo", 2.604, 0.684, 13.171], ["Mo", 5.263, 1.378, 13.22], ["Mo", 7.822, 2.046, 13.267], ["Mo", 0.243, 2.715, 13.204], ["Mo", 2.879, 3.435, 13.162], ["Mo", 5.474, 4.132, 13.221], ["Mo", 8.058, 4.814, 13.212], ["Mo", 0.499, 5.51, 13.164], ["Mo", 3.085, 6.188, 13.212], ["Mo", 5.669, 6.851, 13.22], ["Mo", 8.285, 7.547, 13.177], ["Mo", 0.734, 8.218, 13.159], ["Mo", 3.329, 8.914, 13.183], ["Mo", 5.919, 9.596, 13.179], ["Mo", -1.637, 10.299, 13.169], ["Mo", 0.942, 10.995, 13.154], ["Mo", 3.569, 11.679, 13.168], ["Mo", 6.181, 12.354, 13.207], ["Mo", -1.408, 13.04, 13.204], ["Mo", 1.165, 13.699, 13.164], ["Mo", 3.791, 14.4, 13.192], ["Mo", 6.383, 15.081, 13.205], ["Mo", 0.012, 14.76, 10.963], ["Mo", 2.619, 15.443, 10.968], ["Mo", 5.212, 16.132, 10.973], ["Mo", -2.364, 16.811, 10.971], ["Mo", 0.254, 17.507, 10.967], ["Mo", 6.398, 0.342, 10.985], ["Mo", 8.989, 1.032, 10.983], ["Mo", 1.417, 1.713, 10.967], ["Mo", 4.038, 2.405, 10.974], ["Mo", 6.642, 3.087, 10.978], ["Mo", 9.233, 3.772, 10.969], ["Mo", 1.663, 4.458, 10.968], ["Mo", 4.276, 5.148, 10.96], ["Mo", 6.867, 5.831, 10.963], ["Mo", -0.707, 6.514, 10.959], ["Mo", 1.91, 7.203, 10.956], ["Mo", 4.51, 7.892, 10.965], ["Mo", 7.109, 8.577, 10.963], ["Mo", -0.464, 9.259, 10.951], ["Mo", 2.139, 9.953, 10.949], ["Mo", 4.742, 10.639, 10.961], ["Mo", 7.343, 11.32, 10.963], ["Mo", -0.237, 12.012, 10.954], ["Mo", 2.377, 12.701, 10.955], ["Mo", 4.985, 13.386, 10.958], ["Mo", -2.602, 14.066, 10.958], ["Al", -1.188, 16.297, 17.563], ["Al", 0.28, 7.577, 17.639], ["Al", 1.343, 11.407, 17.606], ["Al", 2.856, 2.688, 17.598], ["Al", 2.894, 9.081, 17.552], ["Al", 4.522, 0.54, 17.641], ["Al", 0.72, 0.634, 17.629], ["Al", -1.372, 9.913, 17.535], ["Al", 2.309, 15.709, 17.803], ["Al", 4.029, 6.615, 17.705], ["Al", -2.418, 12.409, 17.705], ["Al", -0.608, 3.218, 17.767], ["Al", 4.751, 17.236, 17.856], ["Al", 6.474, 8.103, 17.838], ["Al", 5.409, 10.71, 17.863], ["Al", 7.078, 1.794, 17.859], ["Mo", 0.093, 13.862, 17.737], ["Mo", 1.584, 5.117, 17.752], ["Mo", 6.364, 14.894, 17.62], ["Mo", 8.205, 5.685, 17.677], ["Mo", 3.651, 13.194, 17.693], ["Mo", 5.399, 4.119, 17.629], ["Al", -0.537, 11.883, 19.504], ["Al", 1.21, 2.979, 19.587], ["Al", 2.174, 7.087, 19.516], ["Al", 0.447, 15.991, 19.574], ["Al", 3.55, 4.623, 19.491], ["Al", 1.876, 13.551, 19.548], ["Al", -1.898, 14.367, 19.467], ["Al", -0.214, 5.398, 19.552], ["Al", 3.299, 11.132, 19.502], ["Al", 4.992, 2.24, 19.584], ["Al", 8.541, 7.813, 19.522], ["Al", 6.835, 16.746, 19.567], ["Al", 5.719, 12.804, 19.589], ["Al", 7.492, 3.821, 19.61], ["Al", 6.112, 6.142, 19.602], ["Al", 4.351, 15.141, 19.596], ["Mo", 0.814, 9.484, 19.548], ["Mo", 2.602, 0.56, 19.62], ["Mo", 7.364, 10.32, 19.589], ["Mo", 9.16, 1.359, 19.58], ["Mo", 4.472, 8.627, 19.56], ["Mo", 2.678, 17.621, 19.58], ["Al", 0.308, 7.458, 21.363], ["Al", -1.433, 16.373, 21.386], ["Al", 3.088, 2.592, 21.395], ["Al", 1.343, 11.506, 21.354], ["Al", 4.478, 0.203, 21.389], ["Al", 2.713, 9.127, 21.344], ["Al", -1.057, 9.842, 21.355], ["Al", 0.715, 0.916, 21.39], ["Al", 4.154, 6.678, 21.348], ["Al", 2.419, 15.616, 21.375], ["Al", 9.42, 3.347, 21.386], ["Al", 7.678, 12.295, 21.342], ["Al", 6.588, 8.297, 21.355], ["Al", 4.817, 17.229, 21.362], ["Al", 7.021, 1.738, 21.366], ["Al", 5.248, 10.66, 21.355], ["Mo", 1.7, 5.028, 21.389], ["Mo", -0.044, 13.94, 21.376], ["Mo", 8.243, 5.845, 21.383], ["Mo", 6.504, 14.78, 21.345], ["Mo", 5.33, 4.191, 21.356], ["Mo", 3.596, 13.111, 21.374], ["Al", 1.197, 3.003, 23.199], ["Al", -0.562, 11.917, 23.18], ["Al", 0.459, 15.96, 23.194], ["Al", 2.218, 7.051, 23.182], ["Al", 1.84, 13.583, 23.179], ["Al", 3.601, 4.676, 23.18], ["Al", -0.182, 5.381, 23.184], ["Al", -1.946, 14.29, 23.174], ["Al", 5.094, 2.234, 23.18], ["Al", 3.325, 11.146, 23.173], ["Al", 6.742, 16.729, 23.177], ["Al", 8.508, 7.816, 23.177], ["Al", 7.459, 3.847, 23.171], ["Al", 5.708, 12.76, 23.16], ["Al", 4.375, 15.117, 23.166], ["Al", 6.129, 6.204, 23.161], ["Mo", 2.597, 0.56, 23.204], ["Mo", 0.829, 9.483, 23.183], ["Mo", 9.137, 1.396, 23.19], ["Mo", 7.372, 10.325, 23.179], ["Mo", 2.699, 17.567, 23.188], ["Mo", 4.462, 8.639, 23.175]]}, "run_times": ["r²SCAN relaxation of a bulk crystal, in our DFT code (1 atoms): 4 s on 8 vCPUs (AMD EPYC).", "r²SCAN relaxation of a bulk crystal, in our DFT code (11 atoms): 91 s on 16 vCPUs (AMD EPYC).", "r²SCAN relaxation of the bulk crystals on their common plane lattice, in our DFT code (11 atoms): 118 s on 16 vCPUs (AMD EPYC).", "search for the stack's forms with the learned potentials PET-MAD-XS and PET-MAD, 2 runs (284 atoms): 1,543 to 1,796 s each on 16 vCPUs (AMD EPYC).", "r²SCAN relaxation of the stack, in our DFT code, 6 runs (282 to 284 atoms): 46 to 108 s each on one H100.", "r²SCAN single point of a strained bulk crystal, in our DFT code (1 atoms): 94 s on 16 vCPUs (Intel Xeon).", "r²SCAN single point, in our DFT code, 5 runs (130 to 284 atoms): 79 to 370 s each on one H100.", "r²SCAN relaxation of one of the parted halves, in our DFT code, 3 runs (130 to 154 atoms): 16 to 48 s each on one H100.", "PBEsol relaxation of a bulk crystal, in our DFT code (1 atoms): 6 s on 8 vCPUs (AMD EPYC).", "PBEsol relaxation of a bulk crystal, in our DFT code (11 atoms): 146 s on 16 vCPUs (Intel Xeon 6975P-C).", "PBEsol single point, in our DFT code, 3 runs (130 to 284 atoms): 21 to 46 s each on one H100.", "RPBE relaxation of a bulk crystal, in our DFT code (1 atoms): 6 s on 8 vCPUs (AMD EPYC).", "RPBE relaxation of a bulk crystal, in our DFT code (11 atoms): 166 s on 16 vCPUs (Intel Xeon 6975P-C).", "RPBE single point, in our DFT code, 3 runs (130 to 284 atoms): 35 to 64 s each on one H100.", "r²SCAN transmission in our DFT code, 2 runs (524 atoms): 724 to 6,207 s each on one H100.", "PBEsol transmission in our DFT code (524 atoms): 448 s on one H100.", "LAK transmission in our DFT code (524 atoms): 1,066 s on one H100.", "transmission in our DFT code, with no result as it passed its time limit: 7,204 s on one H100.", "LAK transmission in our DFT code, in which at least one calculation stopped for want of memory: 278 s on 32 vCPUs (Intel Xeon)."]}